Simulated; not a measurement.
{"material": "amorphous ScTaO₄ on 4H-SiC", "family": "amorphous insulators on GaN and silicon carbide", "design": {"channel": "4H-SiC", "host": "Sc", "guest": "Ta", "share": 0.5, "nitrogen": 0}, "what": "one periodic stack of amorphous ScTaO₄ and 4H-SiC(0001), with two interfaces", "formula": "Sc16Ta16C120H24O76Si120", "method": "Quenched from the melt with the learned potential PET-MAD, and partly relaxed in r²SCAN with the channel's inner planes held. The barriers use this stack's line-up, HSE06 edges for the channel, and dielectric-dependent PBE0 edges for the vibrating glass. The channel is two mirrored halves, whose backs are capped with hydrogen and face each other across a gap.", "check_against_measurements": {"summary": "Barriers for holes were compared with 18 photoemission values from three groups, mostly of simple oxides on GaN. A change of insulator within one group's values was 0.63 eV off, against 1.03 eV for predicting no change, but among the metal oxides alone it was hardly better than predicting no change. Barriers for electrons failed the same check (1.6 eV off, no better than no change), and oxynitrides, the interface's own dipole and the other properties are unchecked.", "properties": {"barrier for holes": {"bar": "missed, with an error in a change of 0.63 eV, where 0.5 was allowed and predicting no change gives 1.03", "least_change_taken_as_resolved": "0.65 eV"}}, "failed": {"barrier for electrons": "an error in a change of 1.63 eV, against a bar of 0.50 and 1.60 for predicting no change"}}, "known_limit": "Against 12 measured cases on GaN and SiC, ten of this method's conduction edges were within about 0.8 eV, as often high as low. MgO's was about 3 eV too low, and that of an oxide of Al and Ti 1.5 eV too high. So a change in the barrier for electrons between insulators was no better than predicting none.", "caveats": ["By our own rule, a cell is partly crystallised if its cations' strongest Bragg peak is over half a perfect crystal's. Glassy ones have 0.15 to 0.4 of it, and some lie between.", "The hybrid's gaps of these glasses can miss those of real films by about 2 eV either way. Silica's is 9.9 eV against a measured 8.9 (Afanas'ev and Stesmans, 2000), and MgO's barriers on GaN are 2.3 eV for holes and 0.1 for electrons, against a measured 1.2 and 2.8 (Supardan and colleagues, 2019)."], "quench_ps": 14.1, "partly_crystallised": false, "strongest_bragg_peak_of_the_cations": 0.286, "barriers_ev": {"electrons": 0.202, "holes": 2.399}, "r2scan_gap_at_one_k_point_ev": 2.095, "largest_force_left_ev_angstrom": 0.123, "structure_from_learned_potential": {"lattice_angstrom": [[9.228, 5.328, 0.0], [-9.228, 5.328, 0.0], [0.0, 0.0, 44.415]], "sites_fractional": [["Si", 0.9997, 0.499, 0.6168], ["Si", 0.1638, 0.8334, 0.6171], ["Si", 0.9993, 0.0008, 0.6169], ["Si", 0.1668, 0.3345, 0.6167], ["Si", 0.3327, 0.6679, 0.6168], ["Si", 0.3305, 0.1665, 0.6182], ["Si", 0.4997, 0.5064, 0.6176], ["Si", 0.6671, 0.8371, 0.6172], ["Si", 0.5001, 0.0031, 0.618], ["Si", 0.6671, 0.3358, 0.6178], ["Si", 0.8346, 0.6687, 0.6161], ["Si", 0.8333, 0.1699, 0.6168], ["C", 0.1656, 0.6678, 0.6034], ["C", 0.3324, 0.0005, 0.6036], ["C", 0.1662, 0.1677, 0.6031], ["C", 0.332, 0.5013, 0.6026], ["C", 0.4989, 0.8357, 0.6034], ["C", 0.4986, 0.3358, 0.6045], ["C", 0.6674, 0.6693, 0.6031], ["C", 0.8343, 0.0035, 0.6028], ["C", 0.6661, 0.1679, 0.6031], ["C", 0.8338, 0.5009, 0.603], ["C", 0.0005, 0.8358, 0.6023], ["C", 0.0002, 0.3336, 0.6026], ["Si", 0.1664, 0.6669, 0.5605], ["Si", 0.3332, 0.0001, 0.5608], ["Si", 0.1666, 0.1668, 0.5605], ["Si", 0.3331, 0.5, 0.5603], ["Si", 0.4998, 0.834, 0.5607], ["Si", 0.4995, 0.3338, 0.5612], ["Si", 0.6666, 0.667, 0.5605], ["Si", 0.8336, 0.0008, 0.5604], ["Si", 0.6664, 0.1666, 0.5606], ["Si", 0.8333, 0.4999, 0.5605], ["Si", 0.0002, 0.834, 0.5601], ["Si", 0.9999, 0.3331, 0.5602], ["C", 0.1667, 0.5, 0.5463], ["C", 0.3333, 0.8333, 0.5463], ["C", 0.1667, 1.0, 0.5463], ["C", 0.3333, 0.3333, 0.5463], ["C", 0.5, 0.6667, 0.5463], ["C", 0.5, 0.1667, 0.5463], ["C", 0.6667, 0.5, 0.5463], ["C", 0.8333, 0.8333, 0.5463], ["C", 0.6667, 1.0, 0.5463], ["C", 0.8333, 0.3333, 0.5463], ["C", 0.0, 0.6667, 0.5463], ["C", 0.0, 0.1667, 0.5463], ["Si", 0.1667, 0.5, 0.5036], ["Si", 0.3333, 0.8333, 0.5036], ["Si", 0.1667, 1.0, 0.5036], ["Si", 0.3333, 0.3333, 0.5036], ["Si", 0.5, 0.6667, 0.5036], ["Si", 0.5, 0.1667, 0.5036], ["Si", 0.6667, 0.5, 0.5036], ["Si", 0.8333, 0.8333, 0.5036], ["Si", 0.6667, 1.0, 0.5036], ["Si", 0.8333, 0.3333, 0.5036], ["Si", 0.0, 0.6667, 0.5036], ["Si", 0.0, 0.1667, 0.5036], ["C", 0.1667, 0.6667, 0.4894], ["C", 0.3333, 0.0, 0.4894], ["C", 0.1667, 0.1667, 0.4894], ["C", 0.3333, 0.5, 0.4894], ["C", 0.5, 0.8333, 0.4894], ["C", 0.5, 0.3333, 0.4894], ["C", 0.6667, 0.6667, 0.4894], ["C", 0.8333, 0.0, 0.4894], ["C", 0.6667, 0.1667, 0.4894], ["C", 0.8333, 0.5, 0.4894], ["C", 0.0, 0.8333, 0.4894], ["C", 0.0, 0.3333, 0.4894], ["Si", 0.1667, 0.6667, 0.4469], ["Si", 0.3333, 0.0, 0.4469], ["Si", 0.1667, 0.1667, 0.4469], ["Si", 0.3333, 0.5, 0.4469], ["Si", 0.5, 0.8333, 0.4469], ["Si", 0.5, 0.3333, 0.4469], ["Si", 0.6667, 0.6667, 0.4469], ["Si", 0.8333, 0.0, 0.4469], ["Si", 0.6667, 0.1667, 0.4469], ["Si", 0.8333, 0.5, 0.4469], ["Si", 0.0, 0.8333, 0.4469], ["Si", 0.0, 0.3333, 0.4469], ["C", 1.0, 0.5, 0.4329], ["C", 0.1667, 0.8333, 0.4329], ["C", 0.0, 0.0, 0.4329], ["C", 0.1667, 0.3333, 0.4329], ["C", 0.3333, 0.6667, 0.4329], ["C", 0.3333, 0.1667, 0.4329], ["C", 0.5, 0.5, 0.4329], ["C", 0.6667, 0.8333, 0.4329], ["C", 0.5, 1.0, 0.4329], ["C", 0.6667, 0.3333, 0.4329], ["C", 0.8333, 0.6667, 0.4329], ["C", 0.8333, 0.1667, 0.4329], ["Si", 1.0, 0.5, 0.3902], ["Si", 0.1667, 0.8333, 0.3902], ["Si", 0.0, 0.0, 0.3902], ["Si", 0.1667, 0.3333, 0.3902], ["Si", 0.3333, 0.6667, 0.3902], ["Si", 0.3333, 0.1667, 0.3902], ["Si", 0.5, 0.5, 0.3902], ["Si", 0.6667, 0.8333, 0.3902], ["Si", 0.5, 1.0, 0.3902], ["Si", 0.6667, 0.3333, 0.3902], ["Si", 0.8333, 0.6667, 0.3902], ["Si", 0.8333, 0.1667, 0.3902], ["C", 0.1667, 0.6667, 0.376], ["C", 0.3333, 0.0, 0.376], ["C", 0.1667, 0.1667, 0.376], ["C", 0.3333, 0.5, 0.376], ["C", 0.5, 0.8333, 0.376], ["C", 0.5, 0.3333, 0.376], ["C", 0.6667, 0.6667, 0.376], ["C", 0.8333, 0.0, 0.376], ["C", 0.6667, 0.1667, 0.376], ["C", 0.8333, 0.5, 0.376], ["C", 0.0, 0.8333, 0.376], ["C", 0.0, 0.3333, 0.376], ["H", 0.1667, 0.6667, 0.352], ["H", 0.3333, 0.0, 0.352], ["H", 0.1667, 0.1667, 0.352], ["H", 0.3333, 0.5, 0.352], ["H", 0.5, 0.8333, 0.352], ["H", 0.5, 0.3333, 0.352], ["H", 0.6667, 0.6667, 0.352], ["H", 0.8333, 0.0, 0.352], ["H", 0.6667, 0.1667, 0.352], ["H", 0.8333, 0.5, 0.352], ["H", 0.0, 0.8333, 0.352], ["H", 0.0, 0.3333, 0.352], ["Si", 0.0027, 0.5025, 0.002], ["Si", 0.1668, 0.8335, 0.0011], ["Si", 0.0003, 0.001, 0.9984], ["Si", 0.1687, 0.3357, 0.9995], ["Si", 0.3318, 0.6683, 0.002], ["Si", 0.3353, 0.1676, 0.9991], ["Si", 0.4989, 0.5026, 0.9999], ["Si", 0.6656, 0.8361, 0.9979], ["Si", 0.5019, 0.0038, 0.9981], ["Si", 0.6716, 0.3347, 0.0012], ["Si", 0.8342, 0.67, 0.0017], ["Si", 0.8329, 0.1653, 0.998], ["C", 0.1669, 0.6681, 0.0158], ["C", 0.3349, 0.0017, 0.0134], ["C", 0.1684, 0.1675, 0.0134], ["C", 0.3337, 0.5022, 0.015], ["C", 0.5005, 0.8367, 0.0135], ["C", 0.5021, 0.3353, 0.0133], ["C", 0.6665, 0.6698, 0.0134], ["C", 0.8329, 0.9998, 0.0132], ["C", 0.6675, 0.1667, 0.0139], ["C", 0.8355, 0.5029, 0.0152], ["C", 0.0009, 0.8354, 0.0143], ["C", 0.9995, 0.3329, 0.0133], ["Si", 0.1667, 0.6668, 0.0575], ["Si", 0.334, 0.0006, 0.0563], ["Si", 0.1669, 0.1666, 0.0561], ["Si", 0.3333, 0.5002, 0.0569], ["Si", 0.5007, 0.8346, 0.0563], ["Si", 0.5, 0.3335, 0.0564], ["Si", 0.6664, 0.6677, 0.0564], ["Si", 0.8331, 0.9999, 0.0559], ["Si", 0.6667, 0.1661, 0.0564], ["Si", 0.8336, 0.5004, 0.0573], ["Si", 0.0002, 0.8341, 0.0567], ["Si", 0.9996, 0.3326, 0.0563], ["C", 0.1667, 0.5, 0.0707], ["C", 0.3333, 0.8333, 0.0707], ["C", 0.1667, 1.0, 0.0707], ["C", 0.3333, 0.3333, 0.0707], ["C", 0.5, 0.6667, 0.0707], ["C", 0.5, 0.1667, 0.0707], ["C", 0.6667, 0.5, 0.0707], ["C", 0.8333, 0.8333, 0.0707], ["C", 0.6667, 1.0, 0.0707], ["C", 0.8333, 0.3333, 0.0707], ["C", 0.0, 0.6667, 0.0707], ["C", 0.0, 0.1667, 0.0707], ["Si", 0.1667, 0.5, 0.1134], ["Si", 0.3333, 0.8333, 0.1134], ["Si", 0.1667, 1.0, 0.1134], ["Si", 0.3333, 0.3333, 0.1134], ["Si", 0.5, 0.6667, 0.1134], ["Si", 0.5, 0.1667, 0.1134], ["Si", 0.6667, 0.5, 0.1134], ["Si", 0.8333, 0.8333, 0.1134], ["Si", 0.6667, 1.0, 0.1134], ["Si", 0.8333, 0.3333, 0.1134], ["Si", 0.0, 0.6667, 0.1134], ["Si", 0.0, 0.1667, 0.1134], ["C", 0.1667, 0.6667, 0.1276], ["C", 0.3333, 0.0, 0.1276], ["C", 0.1667, 0.1667, 0.1276], ["C", 0.3333, 0.5, 0.1276], ["C", 0.5, 0.8333, 0.1276], ["C", 0.5, 0.3333, 0.1276], ["C", 0.6667, 0.6667, 0.1276], ["C", 0.8333, 0.0, 0.1276], ["C", 0.6667, 0.1667, 0.1276], ["C", 0.8333, 0.5, 0.1276], ["C", 0.0, 0.8333, 0.1276], ["C", 0.0, 0.3333, 0.1276], ["Si", 0.1667, 0.6667, 0.1701], ["Si", 0.3333, 0.0, 0.1701], ["Si", 0.1667, 0.1667, 0.1701], ["Si", 0.3333, 0.5, 0.1701], ["Si", 0.5, 0.8333, 0.1701], ["Si", 0.5, 0.3333, 0.1701], ["Si", 0.6667, 0.6667, 0.1701], ["Si", 0.8333, 0.0, 0.1701], ["Si", 0.6667, 0.1667, 0.1701], ["Si", 0.8333, 0.5, 0.1701], ["Si", 0.0, 0.8333, 0.1701], ["Si", 0.0, 0.3333, 0.1701], ["C", 1.0, 0.5, 0.1841], ["C", 0.1667, 0.8333, 0.1841], ["C", 0.0, 0.0, 0.1841], ["C", 0.1667, 0.3333, 0.1841], ["C", 0.3333, 0.6667, 0.1841], ["C", 0.3333, 0.1667, 0.1841], ["C", 0.5, 0.5, 0.1841], ["C", 0.6667, 0.8333, 0.1841], ["C", 0.5, 1.0, 0.1841], ["C", 0.6667, 0.3333, 0.1841], ["C", 0.8333, 0.6667, 0.1841], ["C", 0.8333, 0.1667, 0.1841], ["Si", 1.0, 0.5, 0.2268], ["Si", 0.1667, 0.8333, 0.2268], ["Si", 0.0, 0.0, 0.2268], ["Si", 0.1667, 0.3333, 0.2268], ["Si", 0.3333, 0.6667, 0.2268], ["Si", 0.3333, 0.1667, 0.2268], ["Si", 0.5, 0.5, 0.2268], ["Si", 0.6667, 0.8333, 0.2268], ["Si", 0.5, 1.0, 0.2268], ["Si", 0.6667, 0.3333, 0.2268], ["Si", 0.8333, 0.6667, 0.2268], ["Si", 0.8333, 0.1667, 0.2268], ["C", 0.1667, 0.6667, 0.241], ["C", 0.3333, 0.0, 0.241], ["C", 0.1667, 0.1667, 0.241], ["C", 0.3333, 0.5, 0.241], ["C", 0.5, 0.8333, 0.241], ["C", 0.5, 0.3333, 0.241], ["C", 0.6667, 0.6667, 0.241], ["C", 0.8333, 0.0, 0.241], ["C", 0.6667, 0.1667, 0.241], ["C", 0.8333, 0.5, 0.241], ["C", 0.0, 0.8333, 0.241], ["C", 0.0, 0.3333, 0.241], ["H", 0.1667, 0.6667, 0.265], ["H", 0.3333, 0.0, 0.265], ["H", 0.1667, 0.1667, 0.265], ["H", 0.3333, 0.5, 0.265], ["H", 0.5, 0.8333, 0.265], ["H", 0.5, 0.3333, 0.265], ["H", 0.6667, 0.6667, 0.265], ["H", 0.8333, 0.0, 0.265], ["H", 0.6667, 0.1667, 0.265], ["H", 0.8333, 0.5, 0.265], ["H", 0.0, 0.8333, 0.265], ["H", 0.0, 0.3333, 0.265], ["O", 0.2868, 0.8444, 0.7186], ["O", 0.1674, 0.8203, 0.9645], ["Ta", 0.8292, 0.5144, 0.9409], ["Ta", 0.1743, 0.6845, 0.936], ["Sc", 0.8232, 0.9935, 0.6795], ["Sc", 0.4699, 0.6071, 0.7857], ["O", 0.9979, 0.992, 0.9624], ["Sc", 0.191, 0.1859, 0.6875], ["O", 0.7523, 0.1857, 0.8322], ["O", 0.6249, 0.3314, 0.86], ["O", 0.947, 0.6652, 0.7138], ["Ta", 0.2949, 0.8381, 0.7588], ["O", 0.2952, 0.8689, 0.9142], ["O", 0.688, 0.6473, 0.869], ["O", 0.2524, 0.1921, 0.7382], ["O", 0.8372, 0.1785, 0.6549], ["O", 0.404, 0.6608, 0.8577], ["O", 0.4086, 0.3898, 0.8495], ["O", 0.4689, 0.4406, 0.7653], ["O", 0.1826, 0.3429, 0.9635], ["Ta", 0.128, 0.0466, 0.7652], ["O", 0.4873, 0.5048, 0.9633], ["O", 0.123, 0.6703, 0.7749], ["O", 0.502, 0.7223, 0.7093], ["O", 0.6728, 0.333, 0.654], ["O", 0.4033, 0.736, 0.7629], ["O", 0.1896, 0.4945, 0.7022], ["O", 0.6897, 0.464, 0.9125], ["O", 0.2015, 0.7112, 0.8582], ["O", 0.3119, 0.1512, 0.655], ["Sc", 0.6475, 0.8001, 0.8536], ["O", 0.014, 0.4879, 0.8296], ["O", 0.123, 0.3311, 0.858], ["Sc", 0.3208, 0.3243, 0.9376], ["O", 0.8324, 0.6611, 0.9639], ["O", 0.0068, 0.4825, 0.6534], ["Sc", 0.8214, 0.922, 0.7935], ["O", 0.6112, 0.2755, 0.7565], ["O", 0.4939, 0.532, 0.6538], ["O", 0.996, 0.9957, 0.6543], ["O", 0.8477, 0.3622, 0.7816], ["O", 0.988, 0.7396, 0.8243], ["O", 0.3181, 0.6676, 0.9647], ["Ta", 0.9834, 0.7987, 0.6833], ["Ta", 0.3898, 0.8193, 0.8793], ["Ta", 0.5887, 0.8887, 0.7406], ["O", 0.3775, 0.3919, 0.702], ["O", 0.0521, 0.1117, 0.793], ["O", 0.8208, 0.1523, 0.9618], ["O", 0.5475, 0.8274, 0.9056], ["O", 0.1546, 0.8318, 0.6548], ["O", 0.1446, 0.2062, 0.9079], ["O", 0.9957, 0.6016, 0.9142], ["O", 0.3631, 0.9894, 0.863], ["O", 0.67, 0.7804, 0.7566], ["Sc", 0.1228, 0.8708, 0.8593], ["O", 0.947, 0.8841, 0.7594], ["O", 0.7337, 0.0377, 0.774], ["Ta", 0.3864, 0.5696, 0.6842], ["O", 0.6467, 0.8322, 0.9608], ["O", 0.6616, 0.4887, 0.7202], ["Sc", 0.6829, 0.0216, 0.9308], ["O", 0.6738, 0.853, 0.6531], ["Ta", 0.5674, 0.1337, 0.855], ["Sc", 0.8089, 0.4391, 0.7398], ["Ta", 0.5668, 0.4605, 0.8793], ["Sc", 0.6545, 0.1905, 0.6827], ["Ta", 0.0166, 0.3582, 0.6837], ["O", 0.8402, 0.9688, 0.8375], ["O", 0.8412, 0.8354, 0.7016], ["Sc", 0.8948, 0.1493, 0.8568], ["O", 0.1661, 0.3341, 0.6544], ["O", 0.5614, 0.9386, 0.8538], ["Sc", 0.9833, 0.0072, 0.9187], ["O", 0.5154, 0.1387, 0.8122], ["O", 0.4762, 0.1744, 0.7055], ["O", 0.4987, 0.0172, 0.6555], ["O", 0.8537, 0.3351, 0.7068], ["O", 0.4411, 0.4918, 0.9071], ["O", 0.3486, 0.1727, 0.9616], ["O", 0.1678, 0.0781, 0.8479], ["Ta", 0.2042, 0.5309, 0.8431], ["O", 0.0074, 0.5203, 0.9646], ["Ta", 0.9634, 0.589, 0.8006], ["Ta", 0.476, 0.3345, 0.7323], ["O", 0.5896, 0.1138, 0.901], ["Sc", 0.3268, 0.9916, 0.6826], ["Ta", 0.6696, 0.1782, 0.7863], ["O", 0.3903, 0.2316, 0.8989], ["Ta", 0.2468, 0.2397, 0.8702], ["O", 0.5004, 0.9983, 0.7598], ["O", 0.0329, 0.8875, 0.8948], ["O", 0.0061, 0.183, 0.6999], ["O", 0.141, 0.978, 0.7009], ["O", 0.6315, 0.7408, 0.8116], ["O", 0.334, 0.6622, 0.6537], ["Sc", 0.418, 0.0829, 0.927], ["O", 0.8382, 0.0576, 0.8977], ["O", 0.6997, 0.3482, 0.9644], ["O", 0.2779, 0.6288, 0.9097], ["O", 0.8542, 0.6787, 0.6525], ["Sc", 0.789, 0.6997, 0.7374], ["O", 0.6786, 0.0186, 0.7089], ["O", 0.5085, 0.016, 0.9609], ["Sc", 0.471, 0.6605, 0.9347], ["O", 0.8267, 0.5889, 0.772], ["O", 0.2409, 0.9661, 0.7788], ["O", 0.2754, 0.5279, 0.8065]]}, "structure_after_r2scan": {"lattice_angstrom": [[9.228, 5.328, 0.0], [-9.228, 5.328, 0.0], [0.0, 0.0, 44.415]], "sites_fractional": [["Si", 0.9995, 0.4978, 0.6166], ["Si", 0.1635, 0.8322, 0.6168], ["Si", 0.9987, 0.9994, 0.6168], ["Si", 0.1665, 0.3334, 0.6164], ["Si", 0.3325, 0.6668, 0.6166], ["Si", 0.3303, 0.1653, 0.6179], ["Si", 0.4994, 0.505, 0.6174], ["Si", 0.6665, 0.8357, 0.6171], ["Si", 0.4995, 0.0018, 0.6178], ["Si", 0.6667, 0.335, 0.6176], ["Si", 0.8342, 0.6675, 0.6159], ["Si", 0.833, 0.1688, 0.6166], ["C", 0.1655, 0.6667, 0.6034], ["C", 0.332, 0.9995, 0.6035], ["C", 0.1657, 0.1666, 0.6031], ["C", 0.3318, 0.5003, 0.6025], ["C", 0.4986, 0.8346, 0.6033], ["C", 0.4982, 0.3349, 0.6045], ["C", 0.6672, 0.6682, 0.603], ["C", 0.8339, 0.0024, 0.6028], ["C", 0.6659, 0.1671, 0.6031], ["C", 0.8337, 0.5001, 0.603], ["C", 0.0001, 0.8346, 0.6022], ["C", 1.0, 0.3327, 0.6024], ["Si", 0.1664, 0.6667, 0.5605], ["Si", 0.3331, 0.9998, 0.5607], ["Si", 0.1665, 0.1666, 0.5605], ["Si", 0.333, 0.4998, 0.5602], ["Si", 0.4997, 0.8337, 0.5606], ["Si", 0.4995, 0.3336, 0.5611], ["Si", 0.6666, 0.6668, 0.5605], ["Si", 0.8336, 0.0006, 0.5604], ["Si", 0.6664, 0.1664, 0.5605], ["Si", 0.8333, 0.4997, 0.5604], ["Si", 0.0002, 0.8338, 0.5601], ["Si", 0.9999, 0.3329, 0.5601], ["C", 0.1667, 0.5, 0.5463], ["C", 0.3333, 0.8333, 0.5463], ["C", 0.1667, 1.0, 0.5463], ["C", 0.3333, 0.3333, 0.5463], ["C", 0.5, 0.6667, 0.5463], ["C", 0.5, 0.1667, 0.5463], ["C", 0.6667, 0.5, 0.5463], ["C", 0.8333, 0.8333, 0.5463], ["C", 0.6667, 1.0, 0.5463], ["C", 0.8333, 0.3333, 0.5463], ["C", 0.0, 0.6667, 0.5463], ["C", 0.0, 0.1667, 0.5463], ["Si", 0.1667, 0.5, 0.5036], ["Si", 0.3333, 0.8333, 0.5036], ["Si", 0.1667, 1.0, 0.5036], ["Si", 0.3333, 0.3333, 0.5036], ["Si", 0.5, 0.6667, 0.5036], ["Si", 0.5, 0.1667, 0.5036], ["Si", 0.6667, 0.5, 0.5036], ["Si", 0.8333, 0.8333, 0.5036], ["Si", 0.6667, 1.0, 0.5036], ["Si", 0.8333, 0.3333, 0.5036], ["Si", 0.0, 0.6667, 0.5036], ["Si", 0.0, 0.1667, 0.5036], ["C", 0.1667, 0.6667, 0.4894], ["C", 0.3333, 0.0, 0.4894], ["C", 0.1667, 0.1667, 0.4894], ["C", 0.3333, 0.5, 0.4894], ["C", 0.5, 0.8333, 0.4894], ["C", 0.5, 0.3333, 0.4894], ["C", 0.6667, 0.6667, 0.4894], ["C", 0.8333, 0.0, 0.4894], ["C", 0.6667, 0.1667, 0.4894], ["C", 0.8333, 0.5, 0.4894], ["C", 0.0, 0.8333, 0.4894], ["C", 0.0, 0.3333, 0.4894], ["Si", 0.1667, 0.6667, 0.4469], ["Si", 0.3333, 0.0, 0.4469], ["Si", 0.1667, 0.1667, 0.4469], ["Si", 0.3333, 0.5, 0.4469], ["Si", 0.5, 0.8333, 0.4469], ["Si", 0.5, 0.3333, 0.4469], ["Si", 0.6667, 0.6667, 0.4469], ["Si", 0.8333, 0.0, 0.4469], ["Si", 0.6667, 0.1667, 0.4469], ["Si", 0.8333, 0.5, 0.4469], ["Si", 0.0, 0.8333, 0.4469], ["Si", 0.0, 0.3333, 0.4469], ["C", 1.0, 0.5, 0.4329], ["C", 0.1667, 0.8333, 0.4329], ["C", 0.0, 0.0, 0.4329], ["C", 0.1667, 0.3333, 0.4329], ["C", 0.3333, 0.6667, 0.4329], ["C", 0.3333, 0.1667, 0.4329], ["C", 0.5, 0.5, 0.4329], ["C", 0.6667, 0.8333, 0.4329], ["C", 0.5, 1.0, 0.4329], ["C", 0.6667, 0.3333, 0.4329], ["C", 0.8333, 0.6667, 0.4329], ["C", 0.8333, 0.1667, 0.4329], ["Si", 1.0, 0.5, 0.3902], ["Si", 0.1667, 0.8333, 0.3902], ["Si", 0.0, 0.0, 0.3902], ["Si", 0.1667, 0.3333, 0.3902], ["Si", 0.3333, 0.6667, 0.3902], ["Si", 0.3333, 0.1667, 0.3902], ["Si", 0.5, 0.5, 0.3902], ["Si", 0.6667, 0.8333, 0.3902], ["Si", 0.5, 1.0, 0.3902], ["Si", 0.6667, 0.3333, 0.3902], ["Si", 0.8333, 0.6667, 0.3902], ["Si", 0.8333, 0.1667, 0.3902], ["C", 0.1667, 0.6667, 0.376], ["C", 0.3333, 0.0, 0.376], ["C", 0.1667, 0.1667, 0.376], ["C", 0.3333, 0.5, 0.376], ["C", 0.5, 0.8333, 0.376], ["C", 0.5, 0.3333, 0.376], ["C", 0.6667, 0.6667, 0.376], ["C", 0.8333, 0.0, 0.376], ["C", 0.6667, 0.1667, 0.376], ["C", 0.8333, 0.5, 0.376], ["C", 0.0, 0.8333, 0.376], ["C", 0.0, 0.3333, 0.376], ["H", 0.1667, 0.6667, 0.352], ["H", 0.3333, 0.0, 0.352], ["H", 0.1667, 0.1667, 0.352], ["H", 0.3333, 0.5, 0.352], ["H", 0.5, 0.8333, 0.352], ["H", 0.5, 0.3333, 0.352], ["H", 0.6667, 0.6667, 0.352], ["H", 0.8333, 0.0, 0.352], ["H", 0.6667, 0.1667, 0.352], ["H", 0.8333, 0.5, 0.352], ["H", 0.0, 0.8333, 0.352], ["H", 0.0, 0.3333, 0.352], ["Si", 0.0021, 0.4997, 0.0022], ["Si", 0.1666, 0.8312, 0.0008], ["Si", 0.0001, 0.9987, 0.9986], ["Si", 0.168, 0.3331, 0.9995], ["Si", 0.3314, 0.6657, 0.0022], ["Si", 0.3346, 0.1648, 0.9994], ["Si", 0.498, 0.4997, 0.0001], ["Si", 0.6649, 0.8331, 0.998], ["Si", 0.5013, 0.0012, 0.9986], ["Si", 0.6709, 0.3323, 0.0012], ["Si", 0.8336, 0.6673, 0.0015], ["Si", 0.8321, 0.1628, 0.998], ["C", 0.1665, 0.6661, 0.0157], ["C", 0.3342, 0.9991, 0.0134], ["C", 0.1678, 0.1654, 0.0134], ["C", 0.333, 0.4999, 0.015], ["C", 0.5001, 0.8343, 0.0135], ["C", 0.5017, 0.333, 0.0133], ["C", 0.6662, 0.6672, 0.0133], ["C", 0.8326, 0.9976, 0.0131], ["C", 0.6672, 0.1648, 0.0139], ["C", 0.8349, 0.5009, 0.0151], ["C", 0.0007, 0.8329, 0.014], ["C", 0.9991, 0.3306, 0.0133], ["Si", 0.1666, 0.6665, 0.0575], ["Si", 0.3337, 0.0, 0.0564], ["Si", 0.1667, 0.1662, 0.0561], ["Si", 0.3331, 0.4997, 0.0569], ["Si", 0.5006, 0.8341, 0.0563], ["Si", 0.5, 0.3331, 0.0564], ["Si", 0.6664, 0.6672, 0.0564], ["Si", 0.8329, 0.9994, 0.0558], ["Si", 0.6666, 0.1658, 0.0564], ["Si", 0.8336, 0.5002, 0.0573], ["Si", 0.0001, 0.8335, 0.0566], ["Si", 0.9995, 0.3321, 0.0563], ["C", 0.1667, 0.5, 0.0707], ["C", 0.3333, 0.8333, 0.0707], ["C", 0.1667, 1.0, 0.0707], ["C", 0.3333, 0.3333, 0.0707], ["C", 0.5, 0.6667, 0.0707], ["C", 0.5, 0.1667, 0.0707], ["C", 0.6667, 0.5, 0.0707], ["C", 0.8333, 0.8333, 0.0707], ["C", 0.6667, 1.0, 0.0707], ["C", 0.8333, 0.3333, 0.0707], ["C", 0.0, 0.6667, 0.0707], ["C", 0.0, 0.1667, 0.0707], ["Si", 0.1667, 0.5, 0.1134], ["Si", 0.3333, 0.8333, 0.1134], ["Si", 0.1667, 1.0, 0.1134], ["Si", 0.3333, 0.3333, 0.1134], ["Si", 0.5, 0.6667, 0.1134], ["Si", 0.5, 0.1667, 0.1134], ["Si", 0.6667, 0.5, 0.1134], ["Si", 0.8333, 0.8333, 0.1134], ["Si", 0.6667, 1.0, 0.1134], ["Si", 0.8333, 0.3333, 0.1134], ["Si", 0.0, 0.6667, 0.1134], ["Si", 0.0, 0.1667, 0.1134], ["C", 0.1667, 0.6667, 0.1276], ["C", 0.3333, 0.0, 0.1276], ["C", 0.1667, 0.1667, 0.1276], ["C", 0.3333, 0.5, 0.1276], ["C", 0.5, 0.8333, 0.1276], ["C", 0.5, 0.3333, 0.1276], ["C", 0.6667, 0.6667, 0.1276], ["C", 0.8333, 0.0, 0.1276], ["C", 0.6667, 0.1667, 0.1276], ["C", 0.8333, 0.5, 0.1276], ["C", 0.0, 0.8333, 0.1276], ["C", 0.0, 0.3333, 0.1276], ["Si", 0.1667, 0.6667, 0.1701], ["Si", 0.3333, 0.0, 0.1701], ["Si", 0.1667, 0.1667, 0.1701], ["Si", 0.3333, 0.5, 0.1701], ["Si", 0.5, 0.8333, 0.1701], ["Si", 0.5, 0.3333, 0.1701], ["Si", 0.6667, 0.6667, 0.1701], ["Si", 0.8333, 0.0, 0.1701], ["Si", 0.6667, 0.1667, 0.1701], ["Si", 0.8333, 0.5, 0.1701], ["Si", 0.0, 0.8333, 0.1701], ["Si", 0.0, 0.3333, 0.1701], ["C", 1.0, 0.5, 0.1841], ["C", 0.1667, 0.8333, 0.1841], ["C", 0.0, 0.0, 0.1841], ["C", 0.1667, 0.3333, 0.1841], ["C", 0.3333, 0.6667, 0.1841], ["C", 0.3333, 0.1667, 0.1841], ["C", 0.5, 0.5, 0.1841], ["C", 0.6667, 0.8333, 0.1841], ["C", 0.5, 1.0, 0.1841], ["C", 0.6667, 0.3333, 0.1841], ["C", 0.8333, 0.6667, 0.1841], ["C", 0.8333, 0.1667, 0.1841], ["Si", 1.0, 0.5, 0.2268], ["Si", 0.1667, 0.8333, 0.2268], ["Si", 0.0, 0.0, 0.2268], ["Si", 0.1667, 0.3333, 0.2268], ["Si", 0.3333, 0.6667, 0.2268], ["Si", 0.3333, 0.1667, 0.2268], ["Si", 0.5, 0.5, 0.2268], ["Si", 0.6667, 0.8333, 0.2268], ["Si", 0.5, 1.0, 0.2268], ["Si", 0.6667, 0.3333, 0.2268], ["Si", 0.8333, 0.6667, 0.2268], ["Si", 0.8333, 0.1667, 0.2268], ["C", 0.1667, 0.6667, 0.241], ["C", 0.3333, 0.0, 0.241], ["C", 0.1667, 0.1667, 0.241], ["C", 0.3333, 0.5, 0.241], ["C", 0.5, 0.8333, 0.241], ["C", 0.5, 0.3333, 0.241], ["C", 0.6667, 0.6667, 0.241], ["C", 0.8333, 0.0, 0.241], ["C", 0.6667, 0.1667, 0.241], ["C", 0.8333, 0.5, 0.241], ["C", 0.0, 0.8333, 0.241], ["C", 0.0, 0.3333, 0.241], ["H", 0.1667, 0.6667, 0.265], ["H", 0.3333, 0.0, 0.265], ["H", 0.1667, 0.1667, 0.265], ["H", 0.3333, 0.5, 0.265], ["H", 0.5, 0.8333, 0.265], ["H", 0.5, 0.3333, 0.265], ["H", 0.6667, 0.6667, 0.265], ["H", 0.8333, 0.0, 0.265], ["H", 0.6667, 0.1667, 0.265], ["H", 0.8333, 0.5, 0.265], ["H", 0.0, 0.8333, 0.265], ["H", 0.0, 0.3333, 0.265], ["O", 0.2863, 0.84, 0.7188], ["O", 0.1695, 0.8175, 0.964], ["Ta", 0.8293, 0.5097, 0.9413], ["Ta", 0.1732, 0.6768, 0.9364], ["Sc", 0.8211, 0.9906, 0.6795], ["Sc", 0.4723, 0.6031, 0.7858], ["O", 0.9993, 0.9901, 0.9625], ["Sc", 0.19, 0.1827, 0.6867], ["O", 0.7498, 0.1775, 0.8332], ["O", 0.6238, 0.3232, 0.8606], ["O", 0.9488, 0.6653, 0.7133], ["Ta", 0.2921, 0.8304, 0.759], ["O", 0.2941, 0.8599, 0.9138], ["O", 0.6864, 0.6372, 0.8679], ["O", 0.2563, 0.1879, 0.7388], ["O", 0.8377, 0.177, 0.6547], ["O", 0.4061, 0.6524, 0.8578], ["O", 0.4061, 0.3775, 0.8497], ["O", 0.4748, 0.4408, 0.7647], ["O", 0.1809, 0.3382, 0.9633], ["Ta", 0.1284, 0.0414, 0.7655], ["O", 0.4846, 0.4993, 0.9634], ["O", 0.1223, 0.6602, 0.7754], ["O", 0.4999, 0.7172, 0.7093], ["O", 0.6721, 0.3315, 0.6538], ["O", 0.404, 0.7316, 0.7631], ["O", 0.1882, 0.4914, 0.702], ["O", 0.6898, 0.4624, 0.9129], ["O", 0.2033, 0.701, 0.8578], ["O", 0.3116, 0.1486, 0.6547], ["Sc", 0.6503, 0.7954, 0.8542], ["O", 0.018, 0.4771, 0.8291], ["O", 0.1232, 0.3189, 0.8582], ["Sc", 0.3182, 0.3173, 0.938], ["O", 0.8323, 0.6578, 0.9635], ["O", 0.0059, 0.4805, 0.6533], ["Sc", 0.8218, 0.9169, 0.7939], ["O", 0.6073, 0.2677, 0.7565], ["O", 0.4927, 0.5289, 0.6538], ["O", 0.9951, 0.9934, 0.6542], ["O", 0.8427, 0.3557, 0.7826], ["O", 0.9859, 0.7275, 0.8252], ["O", 0.3183, 0.6638, 0.9648], ["Ta", 0.9826, 0.7977, 0.6829], ["Ta", 0.3897, 0.8102, 0.8793], ["Ta", 0.5877, 0.8837, 0.7408], ["O", 0.3762, 0.3877, 0.7019], ["O", 0.0538, 0.1049, 0.7938], ["O", 0.8195, 0.1487, 0.9617], ["O", 0.5474, 0.8184, 0.9056], ["O", 0.1544, 0.8309, 0.6545], ["O", 0.1434, 0.195, 0.9079], ["O", 0.9955, 0.5935, 0.9142], ["O", 0.3614, 0.9778, 0.8627], ["O", 0.6703, 0.7756, 0.7564], ["Sc", 0.1197, 0.8578, 0.8604], ["O", 0.946, 0.8812, 0.7591], ["O", 0.7317, 0.0316, 0.7745], ["Ta", 0.3845, 0.5663, 0.6838], ["O", 0.6455, 0.827, 0.9608], ["O", 0.663, 0.4826, 0.7199], ["Sc", 0.6803, 0.014, 0.9317], ["O", 0.673, 0.8509, 0.653], ["Ta", 0.5658, 0.1252, 0.8555], ["Sc", 0.8055, 0.4312, 0.7406], ["Ta", 0.5653, 0.4524, 0.8795], ["Sc", 0.655, 0.1893, 0.6821], ["Ta", 0.015, 0.3557, 0.6834], ["O", 0.8415, 0.9642, 0.838], ["O", 0.8408, 0.8336, 0.7016], ["Sc", 0.8951, 0.144, 0.8577], ["O", 0.1653, 0.3322, 0.6541], ["O", 0.5603, 0.9296, 0.8537], ["Sc", 0.9804, 0.9982, 0.9192], ["O", 0.5128, 0.1313, 0.8127], ["O", 0.476, 0.1708, 0.705], ["O", 0.4982, 0.0151, 0.6552], ["O", 0.8534, 0.3329, 0.7066], ["O", 0.4391, 0.4836, 0.9069], ["O", 0.3462, 0.1674, 0.9618], ["O", 0.1687, 0.0645, 0.8477], ["Ta", 0.2068, 0.5197, 0.8433], ["O", 0.0069, 0.516, 0.9647], ["Ta", 0.9626, 0.579, 0.801], ["Ta", 0.4757, 0.3307, 0.7319], ["O", 0.5847, 0.1027, 0.9014], ["Sc", 0.3268, 0.988, 0.6824], ["Ta", 0.6653, 0.1703, 0.7868], ["O", 0.3892, 0.2207, 0.8991], ["Ta", 0.2459, 0.2256, 0.8703], ["O", 0.4984, 0.9919, 0.7602], ["O", 0.0282, 0.8761, 0.8954], ["O", 0.0059, 0.1808, 0.6994], ["O", 0.142, 0.9769, 0.7008], ["O", 0.634, 0.7383, 0.8118], ["O", 0.3332, 0.6605, 0.6537], ["Sc", 0.414, 0.0729, 0.9281], ["O", 0.8355, 0.0479, 0.8981], ["O", 0.6987, 0.3439, 0.9643], ["O", 0.2765, 0.6206, 0.9097], ["O", 0.8527, 0.6767, 0.6525], ["Sc", 0.7902, 0.6957, 0.737], ["O", 0.6761, 0.0133, 0.7091], ["O", 0.5069, 0.0099, 0.9611], ["Sc", 0.4695, 0.6528, 0.9353], ["O", 0.8313, 0.5862, 0.7715], ["O", 0.237, 0.9564, 0.7792], ["O", 0.278, 0.5183, 0.8067]]}, "definitions": "The barrier for holes is the channel's valence edge less the insulator's, and that for electrons is the insulator's conduction edge less the channel's. By our own rule, the glass's valence edge passes over one filled level for every 20 anions, which in oxides usually puts it 0.2 to 0.7 eV under the highest, and with nitrogen can put it further. Its conduction edge passes over up to as many empty levels that are spread over fewer than ten atoms.", "run_times": ["r²SCAN and HSE06 on the channel's crystal (8 atoms): 8 s on 16 vCPUs (Intel Xeon).", "melt, quench and vibrations of the glass with PET-MAD, 6 runs (102 atoms): 1,487 to 1,581 s each on 4 vCPUs (AMD EPYC).", "r²SCAN relaxation of the glass in the DFT code, 6 runs (102 atoms): 207 to 460 s each on 16 vCPUs (AMD EPYC).", "levels of the glass in the DFT code, once with HSE06 and twice with dielectric-dependent PBE0, 6 runs (102 atoms): 228 to 411 s each on 16 vCPUs (AMD EPYC).", "melt and quench of the insulator on the channel with PET-MAD, 10 runs (276 atoms): 1,084 to 2,004 s each on 16 vCPUs (AMD EPYC).", "r²SCAN relaxation of the stack in the DFT code, 10 runs (372 atoms): 209 to 361 s each on 16 vCPUs (AMD EPYC)."]}